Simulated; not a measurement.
{"formula": "Hf3Pd2Al7", "space_group": "R-3m", "property": "electric field gradients and quadrupole couplings", "method": {"name": "r²SCAN", "program": "our DFT code", "known_error": "In our tests on 74 crystals, 83 quadrupole couplings of various elements lay typically 10% from the measured ones, and within 25% four times in five, though small ones can be far off."}, "notes": ["The gradients are for atoms at rest. Vzz is the tensor's principal value of largest size. A coupling is the size of eQVzz/h, for the isotope's tabulated quadrupole moment Q (Stone, IAEA, INDC(NDS)-0833, 2021). A site's number counts its element's sites in the structure's order.", "Spin–orbit coupling is left out, which can move the gradients at and beside Hf. In our tests it moved some heavy elements' by next to nothing, and Bi's in Bi₂Se₃ by over half.", "The gradient at Pd is what is left of large parts that cancel. In our repeats of gradients over 0.3 × 10²¹ V/m² that passed our other checks, our DFT code's and VASP's sizes differed by over a quarter at 3 of 36 sites of Pd and 12 of 55 of Pt."], "caution": "Some of these results are doubtful; see the notes after them.", "structure": {"cell": {"a": 5.255, "c": 24.907}, "sites": [["Hf", "3a", 0, 0, 0], ["Hf", "6c", 0, 0, 0.1445], ["Pd", "6c", 0, 0, 0.3343], ["Al", "3b", 0, 0, 0.5], ["Al", "18h", 0.1636, 0.8364, 0.2505]], "relaxed_in": "r²SCAN", "starting_structure": "a calculated one from the Alexandria database"}, "values": {"sites": {"Hf1": {"Vzz_1e21_V_per_m2": 8.79, "asymmetry": 0.0, "isotope": "177Hf", "quadrupole_coupling_size_MHz": 716, "highest_NQR_line_MHz": 153}, "Hf2": {"Vzz_1e21_V_per_m2": 5.6, "asymmetry": 0.0, "isotope": "177Hf", "quadrupole_coupling_size_MHz": 456, "highest_NQR_line_MHz": 97.7}, "Pd": {"Vzz_1e21_V_per_m2": 1.92, "asymmetry": 0.0, "isotope": "105Pd", "quadrupole_coupling_size_MHz": 30.6, "highest_NQR_line_MHz": 9.18}, "Al1": {"Vzz_1e21_V_per_m2": 0.27, "asymmetry": 0.0, "Vzz_axis": "along c", "isotope": "27Al", "quadrupole_coupling_size_MHz": 0.951, "highest_NQR_line_MHz": 0.285}, "Al2": {"Vzz_1e21_V_per_m2": -0.86, "asymmetry": 0.05, "Vzz_axis": "at 24° to its shortest bond (to Pd)", "isotope": "27Al", "quadrupole_coupling_size_MHz": 3.06, "highest_NQR_line_MHz": 0.918}}}, "ground_state": {"method": "r²SCAN", "program": "our DFT code", "energy_above_hull_meV_per_atom": 32, "magnetic_order": "none"}, "notes_on_the_results": {"notes": ["By Löwdin's projections, Al1's p orbital along the axis of Vzz holds 0.69 electrons, and the two across it 0.81 each on average; Al2's p orbital along the axis of Vzz holds 0.88 electrons, and the two across it 0.77 each on average. These counts move charge from anions to cations, so they compare only between sites with like neighbours, and to about 0.03 electron. In our tests an imbalance of under 0.2 electron followed the gradient poorly.", "At Hf1, Hf2 and Pd, a coarser mesh of k-points may change the gradient by up to a quarter, or by 0.04 × 10²¹ V/m² where it is small."]}, "run_times": {"this_property": ["Our DFT code, r²SCAN single point with electric field gradients (12 atoms, 1,323 k-points): 14 s on 16 vCPUs (AMD EPYC).", "Our DFT code, r²SCAN single point with electric field gradients (12 atoms, 500 k-points): 13 s on 4 vCPUs (AMD EPYC).", "Our DFT code, r²SCAN single point (12 atoms, 500 k-points): 30 s on 4 vCPUs (AMD EPYC).", "Together these used 6.6 vCPU-minutes."]}}